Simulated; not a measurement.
{"formula": "Li2CeSnCl8", "space_group": "P-1", "property": "effective masses", "method": {"name": "r²SCAN+rVV10 without spin–orbit coupling or phonons, as the bare bands' conductivity masses, averaged over each edge's carriers at 300 K", "program": "The DFT code and BoltzTraP2 26.3.1"}, "notes": ["A carrier's mass is the harmonic mean over directions.", "The distance to the next band is the least at one k-point, among the states within 0.1 eV of the edge.", "A density-of-states mass gives the effective density of states at 300 K, and can lie under the conductivity mass where a band isn't parabolic.", "Spin–orbit coupling on its heavy atoms can change the masses markedly.", "Values are capped at 50 mₑ. A heavier mass is only rough, and the interpolation's noise can make it far too light.", "Coordinates of k are in the reciprocal axes of the conventional cell."], "caution": "Some of these results are doubtful; see the notes after them.", "structure": {"cell": {"a": 6.295, "b": 6.461, "c": 8.416, "alpha": 107.67, "beta": 90.14, "gamma": 101.54}, "sites": [["Li", "2i", 0.4539, 0.6454, 0.6739], ["Ce", "1a", 0, 0, 0], ["Sn", "1b", 0, 0, 0.5], ["Cl", "2i", 0.1134, 0.7684, 0.1829], ["Cl", "2i", 0.0996, 0.7425, 0.702], ["Cl", "2i", 0.3869, 0.2511, 0.0518], ["Cl", "2i", 0.4108, 0.2608, 0.5594]], "relaxed_in": "r²SCAN+rVV10", "starting_structure": "a calculated one from the Alexandria database"}, "values": {"electron_mass_mₑ": "over 50", "electron_masses_by_direction_mₑ": {"at 17° from b": "over 50", "at 20° from the normal to the ab plane": "over 50", "at 6° from the normal to the bc plane": "over 50"}, "electron_density_of_states_mass_mₑ": 37, "effective_density_of_conduction_states_at_300_K_per_cm3": 5.7e+21, "conduction_bottom_at": "zone-boundary point k = (0, 0.5, 0)", "distance_to_the_next_conduction_band_eV": 0.12, "hole_mass_mₑ": 4.2, "hole_masses_by_direction_mₑ": {"at 4° from c": 1.7, "at 18° from [110]": 10, "at 16° from [1−10]": "over 50"}, "hole_density_of_states_mass_mₑ": 6.6, "effective_density_of_valence_states_at_300_K_per_cm3": 4.2e+20, "valence_top_at": "zone-boundary point k = (0.5, 0, −0.5)", "distance_to_the_next_valence_band_eV": 1.17}, "ground_state": {"method": "r²SCAN+rVV10", "program": "dft", "energy_above_hull_meV_per_atom": 128, "magnetic_order": "none"}, "notes_on_the_results": {"notes": ["The conduction band comes within 0.02 eV of its bottom at the zone-boundary point k = (0.5, 0, −0.5) too.", "Electrons, whose edge lies at the zone-boundary point k = (0, 0.5, 0): 2900 mₑ at 17° from b, 6000 at 20° from the normal to the ab plane and 12000 at 6° from the normal to the bc plane, with a harmonic mean of 5000. Their band comes within 0.02 eV of that edge at the zone-boundary point k = (0.5, 0, −0.5), where the gap counts as direct. Their density-of-states mass, with all bands and valleys, is 37.3 mₑ. At the edge's own wavevector, the next band lies 0.12 eV higher. Among the states within 0.1 eV of the edge, that vertical distance is no smaller.", "Holes, whose edge lies at the zone-boundary point k = (0.5, 0, −0.5): 1.69 mₑ at 4° from c, 10.3 at 18° from [110] and 52 at 16° from [1−10], with a harmonic mean of 4.23. Their density-of-states mass, with all bands and valleys, is 6.58 mₑ. At the edge's own wavevector, the next band lies 1.29 eV lower. Among the states within 0.1 eV of the edge, that vertical distance falls to about 1.17 eV.", "HSE06 puts the conduction bottom at zone-boundary point k = (0.5, −0.5, 0), so the electrons' masses may differ from these.", "The gap of these bands, 0.49 eV, is well under HSE06's with spin–orbit coupling, 1.20, so their edges may be other states than the real ones, or have other shapes.", "The conduction band may be cerium's 4f, which r²SCAN misplaces.", "The remaining notes are on the crystal's structure and ground state.", "In r²SCAN+rVV10, a gap as narrow as this crystal's is often half the real one, or less."], "on_the_method": {"known_error": "We have no test on bands as narrow as its electrons' and holes', whose masses depend strongly on the functional, and whose real carriers often hop as small polarons."}}, "run_times": {"this_property": ["r²SCAN+rVV10 single point with band energies, 5 runs (12 atoms, 75 k-points): from 7 s (bands at 66 k-points) to 22 s (bands at 296 k-points) on 16 vCPUs, summing to 75 s.", "BoltzTraP2, band interpolation and Boltzmann transport (12 atoms, 8 bands, 421 irreducible k-points): 7 s on 4 vCPUs (AMD EPYC).", "Together these used 20 vCPU-minutes."]}}